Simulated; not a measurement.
{"formula": "C6H3Li2N3O7", "space_group": "P2_1", "property": "electric field gradients and quadrupole couplings", "method": {"name": "r²SCAN+rVV10", "program": "dft", "known_error": "In our tests on 74 crystals, 83 quadrupole couplings of various elements lay typically 10% from the measured ones, and within 25% four times in five, though small ones can be far off."}, "notes": ["The gradients are for atoms at rest. Vzz is the tensor's principal value of largest size. A coupling is the size of eQVzz/h, for the isotope's tabulated quadrupole moment Q (Stone, IAEA, INDC(NDS)-0833, 2021). A site's number counts its element's sites in the structure's order.", "Our tests had no ²H, and no ¹⁴N in a molecule. Where water or a CH₃, NH₃ or NH₄ group turns, a measured coupling is an average, and can be far smaller.", "The remaining notes are on the crystal's structure and ground state.", "The gap in r²SCAN+rVV10 is typically 20 to 30% too narrow, by our tests."], "caution": "Some of these results are doubtful; see the notes after them.", "structure": {"cell": {"a": 4.637, "b": 15.447, "c": 5.984, "beta": 96.22}, "sites": [["Li", "2a", 0.1692, 0, 0.3032], ["Li", "2a", 0.2663, 0.9301, 0.8617], ["C", "2a", -0.0008, 0.261, 0.0615], ["C", "2a", 0.1037, 0.1764, 0.1024], ["C", "2a", 0.0597, 0.3234, 0.8754], ["C", "2a", 0.1444, 0.6689, 0.5857], ["C", "2a", 0.2541, 0.7518, 0.6304], ["C", "2a", 0.2954, 0.1227, 0.9631], ["O", "2a", 0.0812, 0.8911, 0.1407], ["O", "2a", -0.0097, 0.4705, 0.4049], ["O", "2a", 0.3112, 0.0446, 1.0066], ["O", "2a", 0.2507, 0.3038, 0.744], ["O", "2a", 0.4282, 0.1602, 0.8147], ["O", "2a", 0.3659, 0.4154, 0.2729], ["O", "2a", 0.4146, 0.491, 0.5815], ["N", "2a", -0.0278, 0.6321, 0.7203], ["N", "2a", 0.1824, 0.7961, 0.8049], ["N", "2a", 0.2616, 0.4588, 0.4197], ["H", "2a", 0.2006, 0.6321, 0.4426], ["H", "2a", 0.3428, 0.2367, 0.7814], ["H", "2a", 0.4002, 0.7832, 0.5257]], "relaxed_in": "r²SCAN+rVV10", "starting_structure": "a measured one from the Crystallography Open Database"}, "values": {"sites": {"Li1": {"Vzz_1e21_V_per_m2": 0.102, "asymmetry": 0.69, "isotope": "7Li", "quadrupole_coupling_size_MHz": 0.099, "highest_NQR_line_MHz": 0.053}, "Li2": {"Vzz_1e21_V_per_m2": 0.105, "asymmetry": 0.71, "isotope": "7Li", "quadrupole_coupling_size_MHz": 0.101, "highest_NQR_line_MHz": 0.055}, "C1": {"Vzz_1e21_V_per_m2": 2.31, "asymmetry": 0.41}, "C2": {"Vzz_1e21_V_per_m2": 2.51, "asymmetry": 0.45}, "C3": {"Vzz_1e21_V_per_m2": 3.47, "asymmetry": 0.36}, "C4": {"Vzz_1e21_V_per_m2": 3.71, "asymmetry": 0.6}, "C5": {"Vzz_1e21_V_per_m2": 3.53, "asymmetry": 0.59}, "C6": {"Vzz_1e21_V_per_m2": 3.42, "asymmetry": 0.22}, "O1": {"Vzz_1e21_V_per_m2": -13.9, "asymmetry": 0.36, "isotope": "17O", "quadrupole_coupling_size_MHz": 8.61, "highest_NQR_line_MHz": 2.52}, "O2": {"Vzz_1e21_V_per_m2": 22.0, "asymmetry": 0.7, "isotope": "17O", "quadrupole_coupling_size_MHz": 13.6, "highest_NQR_line_MHz": 3.79}, "O3": {"Vzz_1e21_V_per_m2": -13.8, "asymmetry": 0.37, "isotope": "17O", "quadrupole_coupling_size_MHz": 8.56, "highest_NQR_line_MHz": 2.5}, "O4": {"Vzz_1e21_V_per_m2": 10.7, "asymmetry": 0.52, "isotope": "17O", "quadrupole_coupling_size_MHz": 6.61, "highest_NQR_line_MHz": 1.89}, "O5": {"Vzz_1e21_V_per_m2": 10.2, "asymmetry": 0.94, "isotope": "17O", "quadrupole_coupling_size_MHz": 6.29, "highest_NQR_line_MHz": 1.68}, "O6": {"Vzz_1e21_V_per_m2": 21.5, "asymmetry": 0.87, "isotope": "17O", "quadrupole_coupling_size_MHz": 13.3, "highest_NQR_line_MHz": 3.6}, "O7": {"Vzz_1e21_V_per_m2": 21.2, "asymmetry": 0.9, "isotope": "17O", "quadrupole_coupling_size_MHz": 13.1, "highest_NQR_line_MHz": 3.52}, "N1": {"Vzz_1e21_V_per_m2": -10.3, "asymmetry": 0.45, "Vzz_axis": "at 57° to its shortest bond (to C)", "isotope": "14N", "quadrupole_coupling_size_MHz": 5.1, "highest_NQR_line_MHz": 4.39}, "N2": {"Vzz_1e21_V_per_m2": -10.6, "asymmetry": 0.46, "Vzz_axis": "at 57° to its shortest bond (to C)", "isotope": "14N", "quadrupole_coupling_size_MHz": 5.22, "highest_NQR_line_MHz": 4.52}, "N3": {"Vzz_1e21_V_per_m2": -0.43, "asymmetry": 0.47, "Vzz_axis": "at 79° to its shortest bond (to O)", "isotope": "14N", "quadrupole_coupling_size_MHz": 0.214, "highest_NQR_line_MHz": 0.186}, "H1": {"Vzz_1e21_V_per_m2": 2.76, "asymmetry": 0.05, "isotope": "2H", "quadrupole_coupling_size_MHz": 0.191, "highest_NQR_line_MHz": 0.146}, "H2": {"Vzz_1e21_V_per_m2": 0.51, "asymmetry": 0.86, "isotope": "2H", "quadrupole_coupling_size_MHz": 0.035, "highest_NQR_line_MHz": 0.034}, "H3": {"Vzz_1e21_V_per_m2": 2.72, "asymmetry": 0.06, "isotope": "2H", "quadrupole_coupling_size_MHz": 0.188, "highest_NQR_line_MHz": 0.143}}}, "ground_state": {"method": "r²SCAN+rVV10", "program": "dft", "energy_above_hull_meV_per_atom": 351, "magnetic_order": "none"}, "notes_on_the_results": {"notes": ["By Löwdin's projections, N1's p orbital along the axis of Vzz holds 1.61 electrons, and the two across it 1.12 each on average; N2's p orbital along the axis of Vzz holds 1.62 electrons, and the two across it 1.12 each on average; N3's p orbital along the axis of Vzz holds 1.15 electrons, and the two across it 0.98 each on average. These counts move charge from anions to cations, so they compare only between sites with like neighbours, and to about 0.03 electron. In our tests such counts followed large changes of a gradient, but not always those of about 10%.", "Where the asymmetry is near 1, Vzz's sign and axis say little.", "The remaining notes are on the crystal's structure and ground state.", "Its volume ends 5% smaller than in the measured structure from which it began."]}, "run_times": {"this_property": ["r²SCAN+rVV10 single point with electric field gradients (42 atoms, 96 k-points): 30 s on 16 vCPUs (AMD EPYC).", "r²SCAN+rVV10 single point (42 atoms, 96 k-points): 35 s on 16 vCPUs (AMD EPYC).", "Together these used 17 vCPU-minutes."]}}